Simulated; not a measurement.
{"formula": "Mn2HfWO8", "space_group": "Cmmm", "property": "relaxed structure and formation energy", "method": {"name": "r²SCAN+U (U = 1.7 eV on Mn and 3 eV on W)", "program": "dft", "known_error": "On oxides and halides with a U in our tests, it missed measured formation enthalpies by 0.03 eV per atom and volumes by 1% on average. Its competing phases and elements may have used any of our builds. Put on one zero, their energies agreed within 0.13 meV per atom in nine of ten, but about one magnetic run in fifty ended in another state."}, "notes": ["A learned potential took the relaxation's first steps, and DFT finished it. No distortion of lower symmetry was looked for, except any that an order of spins or orbitals brings, so the crystal may be unstable against one.", "The values with spin–orbit coupling rest on a further run, with no atom moved and the spins started along c. All the others leave it out.", "The hull is built from a list of measured and predicted phases of these elements, in the same method. Most of those were relaxed by a learned potential and then loosely by DFT, which in a few left the potential's cell as it was.", "The energies of the metals with a U, and of O₂, F₂ and Cl₂, each have a shift that is fitted to measured formation enthalpies.", "A label such as O1 counts that element's sites, in the structure's order.", "The formation energy is relative to Mn's fitted energy, hcp Hf, W's fitted energy and O₂'s fitted energy.", "Our list of phases has no other structure of this formula, so none was compared.", "Its gap is called direct or indirect in the zone of the magnetic cell, which is twice as large as the crystal's primitive cell and folds its bands.", "The formation energy isn't corrected for spin–orbit coupling.", "In our tests on oxides, the gap in r²SCAN with a U missed measured ones by 0.5 eV on average, and was about as often too wide as too narrow.", "r²SCAN+U can choose the wrong magnetic order, or give one to a crystal that really has none."], "caution": "Some of these results are doubtful; see the notes after them.", "values": {"formation_energy_eV_per_atom": -2.509, "energy_above_hull_meV_per_atom": 52, "band_gap_eV": 1.35, "gap_is_direct": true, "least_direct_gap_eV": 1.35, "density_g_per_cm3": 7.23, "volume_Å3_per_atom": 11.48, "magnetic_order": "antiferromagnetic", "kind_of_order_is_decided_in_this_method": true, "net_moment_μB_per_formula_unit": 0.0, "band_gap_with_spin_orbit_eV": 1.34, "dimensions_of_bonding": 3, "is_polar": false, "nearest_neighbours_Å": {"W–O": 1.9, "Mn–O": 1.92, "Hf–O": 2.05}, "neighbours": {"Mn": "6 O (2 at 1.92, 2 at 1.98 and 2 at 2.23 Å) [MnO₆ octahedron, uneven bonds, angles 77 to 101°]", "Hf": "6 O (2 at 2.05 and 4 at 2.07 Å) [HfO₆ octahedron, angles 77 to 103°]", "W": "6 O (4 at 1.90 and 2 at 1.97 Å) [WO₆ octahedron, angles 86 to 94°]", "O1": "2 Mn at 1.92 Å and 1 Hf at 2.05 Å", "O2": "1 W at 1.97 Å and 2 Mn at 1.98 Å", "O3": "1 W at 1.90 Å, 1 Hf at 2.07 Å and 1 Mn at 2.23 Å"}, "shortest_distances_of_other_pairs_Å": {"Mn–Mn": 3.0, "Hf–W": 3.01, "Mn–Hf": 3.58, "Mn–W": 3.59}, "lowest_mixture_of_other_formulas": [{"formula": "MnWO4", "space_group": "P2/c", "share_of_atoms": 0.5, "formation_energy_eV_per_atom": -2.255, "structure_is_from": "the Materials Project"}, {"formula": "HfO2", "space_group": "P2_1/c", "share_of_atoms": 0.25, "formation_energy_eV_per_atom": -3.9, "structure_is_from": "the Materials Project"}, {"formula": "MnO2", "space_group": "P4_2/mnm", "share_of_atoms": 0.25, "formation_energy_eV_per_atom": -1.836, "structure_is_from": "the Materials Project"}], "energy_above_that_mixture_meV_per_atom": 52}, "structure": {"cell": {"a": 6.509, "b": 7.029, "c": 6.022}, "sites": [["Mn", "4k", 0, 0, 0.2491], ["Hf", "2b", 0.5, 0, 0], ["W", "2c", 0.5, 0, 0.5], ["O", "4g", 0.1848, 0, 0], ["O", "4h", 0.1973, 0, 0.5], ["O", "8n", 0, 0.3162, 0.2687]], "relaxed_in": "r²SCAN+U (U = 1.7 eV on Mn and 3 eV on W)", "before_relaxation": {"source": "a calculated one from the Alexandria database", "space_group": "Cmmm", "cell": {"a": 6.594, "b": 7.158, "c": 6.102}, "sites": [["Mn", "4k", 0, 0, 0.2484], ["Hf", "2b", 0.5, 0, 0], ["W", "2c", 0.5, 0, 0.5], ["O", "4g", 0.1868, 0, 0], ["O", "4h", 0.1966, 0, 0.5], ["O", "8n", 0, 0.3176, 0.2661]]}}, "notes_on_the_results": {"notes": ["Through its 6 O, Mn shares edges with 2 Mn, and corners with 4 Hf and 4 W. Through its 6 O, Hf shares edges with 2 W, and corners with 8 Mn. Through its 6 O, W shares edges with 2 Hf, and corners with 8 Mn.", "Occupations of the d shells' natural orbitals, out of 1 for each spin, with U = 1.7 eV on Mn and 3 eV on W: Mn, majority 0.99 × 3, 0.97, 0.45 and minority 0.24, 0.13, 0.07 × 2, 0.06; W, 0.40, 0.39, 0.34, 0.33, 0.32 in both spins.", "The electrons with a U may settle in several states, and this is the lowest that a search found in this cell."]}, "run_times": {"relaxation_and_ground_state": ["The learned potential PET-OMat, first guess at the structure, which DFT may not use (12 atoms): 11 s on 4 vCPUs (AMD EPYC).", "r²SCAN+U single point, 16 runs (spin-polarised): from 11 s (12 atoms, 96 k-points, light settings) to 54 s (12 atoms, 288 k-points) on 4 vCPUs (AMD EPYC), summing to 6.3 min.", "r²SCAN+U single point, 5 runs (24 atoms, spin-polarised): from 10 s (48 k-points, light settings) to 33 s (144 k-points) on 16 vCPUs (AMD EPYC), summing to 80 s.", "r²SCAN+U search for the lowest filling of the orbitals, 2 runs (spin-polarised, light settings): 24 s (24 atoms, 12 k-points) and 41 s (12 atoms, 3×3×3 k-mesh) on 4 vCPUs (AMD EPYC).", "r²SCAN+U relaxation, 2 runs (spin-polarised): 13 s (12 atoms, 128 k-points, 7 steps) and 19 s (24 atoms, 36 k-points, 5 steps) on 16 vCPUs (AMD EPYC).", "r²SCAN+U single point with band energies, 4 runs (24 atoms, spin-polarised): from 16 s (24 k-points, bands at 13 k-points) to 46 s (144 k-points, bands at 102 k-points) on 16 vCPUs (AMD EPYC), summing to 2.0 min.", "r²SCAN+U+SOC single point with band energies (24 atoms, 24 k-points, bands at 13 k-points): 2.4 min on 16 vCPUs (AMD EPYC).", "Together these used 2.2 vCPU-hours."]}}